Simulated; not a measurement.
{"formula": "Na3LiTi2Se6", "space_group": "C2/m", "property": "effective masses", "method": {"name": "r²SCAN without spin–orbit coupling or phonons, as the bare bands' conductivity masses, averaged over each edge's carriers at 300 K", "program": "The DFT code and BoltzTraP2 26.3.1", "known_error": "In our tests against HSE06 with spin–orbit coupling, r²SCAN's mean masses were 8% off for the electrons of 12 semiconductors and 13% off for the holes of nine, which were mostly too light."}, "notes": ["A carrier's mass is the harmonic mean over directions.", "The distance to the next band is the least at one k-point, among the states within 0.1 eV of the edge.", "Coordinates of k are in the reciprocal axes of the conventional cell."], "structure": {"cell": {"a": 6.621, "b": 11.491, "c": 7.153, "beta": 108.08}, "sites": [["Na", "2a", 0, 0, 0], ["Na", "4g", 0, 0.341, 0], ["Li", "2d", 0, 0.5, 0.5], ["Ti", "4h", 0, 0.1688, 0.5], ["Se", "4i", 0.2165, 0, 0.71], ["Se", "8j", 0.2486, 0.3226, 0.7127]], "relaxed_in": "r²SCAN", "starting_structure": "a calculated one from the Alexandria database"}, "values": {"electron_mass_mₑ": 2.2, "electron_masses_by_direction_mₑ": {"along a": 1.4, "along b": 2.2, "normal to the ab plane": 5.5}, "electron_density_of_states_mass_mₑ": 7.1, "effective_density_of_conduction_states_at_300_K_per_cm3": 4.7e+20, "conduction_bottom_at": "zone-boundary point k = (0, 1, 0)", "distance_to_the_next_conduction_band_eV": 0.0, "hole_mass_mₑ": 0.54, "hole_masses_by_direction_mₑ": {"along a": 0.31, "along b": 0.47, "normal to the ab plane": 5.9}, "hole_density_of_states_mass_mₑ": 0.96, "effective_density_of_valence_states_at_300_K_per_cm3": 2.3e+19, "valence_top_at": "Γ", "distance_to_the_next_valence_band_eV": 0.0}, "ground_state": {"method": "r²SCAN", "program": "dft", "energy_above_hull_meV_per_atom": 0, "magnetic_order": "none"}, "notes_on_the_results": {"notes": ["The remaining notes are on the crystal's structure and ground state.", "At its size, the gap in r²SCAN is typically 20 to 40% too narrow, by our tests, and can be under half the real one."]}, "run_times": {"this_property": ["r²SCAN single point with band energies, 6 runs (12 atoms, 100 k-points): from 12 s (bands at 64 k-points) to 24 s (bands at 320 k-points) on 16 vCPUs (Intel Xeon), summing to 94 s.", "BoltzTraP2, band interpolation and Boltzmann transport (12 atoms, 7 bands, 668 irreducible k-points): 31 s on 4 vCPUs (Intel Xeon).", "Together these used 27 vCPU-minutes."]}}